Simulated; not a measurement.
{"formula": "SrBiS2F", "space_group": "P4/nmm", "property": "orbital make-up of the electronic states", "method": {"name": "r²SCAN+rVV10, with Löwdin's projections of the states", "program": "our DFT code", "known_error": "In our tests on 61 crystals, our DFT code and VASP agreed within 0.05 eV on a centre and 1 point on a share nine times in ten, but another choice of orbitals often changes a share by 10 to 60% of itself, and typically moves a centre by 0.1 eV, or by 0.3 for an early metal's d and 0.7 for a metal's p."}, "notes": ["Our DFT code projects the states on free atoms' orbitals, made orthogonal by Löwdin's method, and our own script averages over energy, so counts and shares are approximate.", "A shell's centre is the mean energy of the middle 80% of its filled states, over all its element's atoms, and its marks are the means around their 10% and 90% points. Its count includes its share of the bonds, so a formally empty shell has one too.", "What a shell has below the lowest energy that is counted, as in the 2s bands of N, O and F, is left out, so its count can be short.", "Energies are from the valence-band top, and states are counted down to −12 eV, or −17 for Bi 6s. A shell may have gaps between its marks, so its centre is a mean and needn't be a level. Weight in a distant band can pull a mark far out, and the centre too.", "The shares of the highest filled and the lowest empty state are means over any states that are degenerate with them. Those within 0.3 eV can differ, since a flatter band nearby can outweigh that state.", "The rest of the states lies in shells that aren't named, such as most elements' outer s, or in no orbital, as between the atoms. Most metals' empty p shells aren't projected on, so their neighbours' counts and shares take in part of that weight.", "The empty d shell of Sr is projected on for the shares, and not for the counts.", "The d shell of Sr is wide enough to take in part of the neighbours' states, so its weight in the filled states can be too high.", "These states are calculated without spin–orbit coupling, which would split Bi 6p, and could mix or swap the make-up of the band edges.", "The remaining notes are on the crystal's structure and ground state.", "The ground state's two gaps alone don't show whether spin–orbit coupling has inverted the bands.", "Without spin–orbit coupling, the gap in r²SCAN+rVV10 of a compound of Pb, Bi or Po can be far wider than the real one, as it is in PbTe and Bi₂Te₃.", "With spin–orbit coupling a gap in r²SCAN+rVV10 is usually too narrow, unless the bands are inverted, so it needn't be nearer the real one than the gap without."], "values": {"filled_shells": {"Bi 6s": {"electrons_per_atom": 1.9, "centre_eV": -10.19, "lower_mark_eV": -13.5, "upper_mark_eV": -3.6}, "Bi 6p": {"electrons_per_atom": 2.0, "centre_eV": -3.36, "lower_mark_eV": -7.1, "upper_mark_eV": -1.6}, "S 3p": {"electrons_per_atom": 4.8, "centre_eV": -1.84, "lower_mark_eV": -4.1, "upper_mark_eV": -0.6}, "F 2p": {"electrons_per_atom": 5.8, "centre_eV": -4.23, "lower_mark_eV": -4.8, "upper_mark_eV": -3.5}}, "shares_within_0.3_eV_of_the_valence_band_top_percent": {"S 3p": 73, "Bi 6s": 15, "Bi 6p": 8, "Sr 4d": 1, "the rest": 2}, "shares_within_0.3_eV_of_the_conduction_band_bottom_percent": {"Bi 6p": 65, "S 3p": 13, "Sr 4d": 1, "Bi 6s": 1, "the rest": 20}, "shares_of_the_highest_filled_state_percent": {"S 3p": 74, "Bi 6s": 19, "Bi 6p": 4, "Sr 4d": 1, "F 2p": 1, "the rest": 1}, "shares_of_the_lowest_empty_state_percent": {"Bi 6p": 68, "S 3p": 8, "Sr 4d": 1, "the rest": 23}}, "structure": {"origin_choice": 2, "cell": {"a": 4.03, "c": 13.905}, "sites": [["Sr", "2c", 0.25, 0.25, 0.1031], ["Bi", "2c", 0.25, 0.25, 0.6315], ["S", "2c", 0.25, 0.25, 0.3892], ["S", "2c", 0.25, 0.25, 0.81], ["F", "2a", 0.75, 0.25, 0]], "relaxed_in": "r²SCAN+rVV10", "starting_structure": "a measured one from the Crystallography Open Database"}, "ground_state": {"method": "r²SCAN+rVV10", "program": "our DFT code", "energy_above_hull_meV_per_atom": 0, "magnetic_order": "none"}, "run_times": {"this_property": ["Our DFT code, r²SCAN+rVV10 single point with density of states, 2 runs (10 atoms, 108 k-points, 784-point k-mesh for the density of states): 15 to 18 s each on 16 vCPUs (AMD EPYC).", "Of these, the runs added for the analysis of the shells used 4.8 vCPU-minutes.", "Of these, the runs added for the analysis of the band edges used 4.0 vCPU-minutes."]}}